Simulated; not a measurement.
{"formula": "C15H15NO3", "space_group": "P2_1", "property": "spin–orbit splittings at the band edges", "method": {"name": "r²SCAN with spin–orbit coupling", "program": "dft", "known_error": "In our tests on 11 semiconductors with no atom heavier than tellurium, r²SCAN's split-off energies were typically 5% under the measured ones (in Carrier and Wei, arXiv:cond-mat/0403409), while its gaps are usually too narrow, and its spin splittings have had only one test against measurement (Sakano et al., arXiv:1205.3005)."}, "notes": ["The bands, and so the gap, were made self-consistent with spin–orbit coupling, with no atom moved.", "Coordinates of k are in the reciprocal axes of the conventional cell.", "The remaining notes are on the crystal's structure and ground state.", "In a crystal of molecules, the gap in r²SCAN+rVV10 was typically 35 to 45% narrower than by G₀W₀ in our tests."], "structure": {"cell": {"a": 8.108, "b": 5.946, "c": 12.734, "beta": 98.41}, "sites": [["C", "2a", 0.042, 0, 0.2039], ["C", "2a", 0.0294, 0.6996, 0.838], ["C", "2a", 0.0732, 0.3702, 0.1327], ["C", "2a", 0.1147, 0.0149, 0.6028], ["C", "2a", 0.1584, 0.0482, 0.4922], ["C", "2a", 0.2139, 0.9691, 0.216], ["C", "2a", 0.2162, 0.7254, 0.8509], ["C", "2a", 0.2446, 0.3394, 0.1444], ["C", "2a", 0.2466, 0.874, 0.6648], ["C", "2a", 0.2906, 0.6606, 0.609], ["C", "2a", 0.3151, 0.1384, 0.1855], ["C", "2a", 0.2961, 0.8307, 0.9568], ["C", "2a", 0.3377, 0.0771, 0.8257], ["C", "2a", 0.3474, 0.0123, 0.5032], ["C", "2a", 0.3915, 0.8663, 0.601], ["H", "2a", 0.019, 0.5275, 0.1007], ["H", "2a", 0.0368, 0.3676, 0.7723], ["H", "2a", 0.0904, 0.9228, 0.4395], ["H", "2a", 0.1186, 0.2133, 0.4611], ["H", "2a", 0.2046, 0.6066, 0.5403], ["H", "2a", 0.21, 0.8431, 0.0146], ["H", "2a", 0.2681, 0.8119, 0.2476], ["H", "2a", 0.2715, 0.5611, 0.8399], ["H", "2a", 0.3237, 0.4719, 0.1209], ["H", "2a", 0.3428, 0.5276, 0.6619], ["H", "2a", 0.3857, 0.9378, 0.4322], ["H", "2a", 0.4091, 0.7424, 0.9912], ["H", "2a", 0.4114, 0.1733, 0.517], ["H", "2a", 0.4482, 0.1105, 0.192], ["H", "2a", 0.4836, 0.3718, 0.3551], ["O", "2a", -0.0043, 0.0949, 0.6375], ["O", "2a", 0.3436, 0.0574, 0.9318], ["O", "2a", 0.386, 0.244, 0.7841], ["N", "2a", 0.2732, 0.887, 0.7768]], "relaxed_in": "r²SCAN+rVV10", "starting_structure": "a measured one from the Crystallography Open Database"}, "values": {"r²SCAN_gap_without_the_coupling_eV": 3.97, "r²SCAN_gap_with_the_coupling_eV": 3.97, "valence_top_at": "near k = (0.33, 0, 0.13)", "conduction_bottom_at": "near k = (0, 0.29, 0.5)", "valence_spin_splitting_meV": 0, "valence_spin_splitting_coefficient_α_eV_Å": "under 0.05", "conduction_spin_splitting_meV": 0}, "ground_state": {"method": "r²SCAN+rVV10", "program": "dft", "energy_above_hull_meV_per_atom": 204, "magnetic_order": "none"}, "notes_on_the_results": {"notes": ["Without the coupling, neither edge is a threefold level that lies clear of the other bands, so no split-off energy is given.", "Spins at the valence edge: the band's two branches lie within 1 meV of each other. Near the zone-boundary point k = (0.5, 0, 0) they have no splitting that is linear in k, or one with a coefficient under 0.05 eV Å.", "Spins at the conduction edge: the band's two branches lie within 1 meV of each other. The edge is a valley away from the k-points at which time reversal makes them meet, so it has no linear coefficient.", "The remaining notes are on the crystal's structure and ground state.", "Its volume ends 5% smaller than in the measured structure from which it began. The calculation leaves out thermal and zero-point expansion."]}, "run_times": {"this_property": ["r²SCAN single point, 2 runs (68 atoms): 18 s (18 k-points) and 19 s (72 k-points) on 16 vCPUs.", "r²SCAN single point with band energies, 3 runs (68 atoms, 18 k-points): from 20 s (bands at 56 k-points) to 77 s (bands at 89 k-points) on 16 vCPUs, summing to 2.0 min.", "r²SCAN+SOC single point with band energies (68 atoms, 18 k-points, with a search for the band edges over many further k-points): 5.3 min on 16 vCPUs (Intel Xeon).", "Together these used 2.1 vCPU-hours."]}}